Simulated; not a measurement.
{"formula": "BiPO4", "space_group": "P2_1/c", "property": "Bader charges", "method": {"name": "r²SCAN, with Bader's analysis of the density", "program": "our DFT code", "known_error": "In our tests on over 100 crystals, our DFT code's and VASP's mean charges of an element differed by 0.01 e in the median, and by about 0.3 e at most, in perchlorates, where our DFT code's match a calculation with all the electrons."}, "notes": ["A Bader charge is not an oxidation state: in a salt it's usually smaller, and in an alloy it also counts how the atoms share the space.", "Our own script averages the atoms' charges, and gives any maximum of the density on a bond between two like atoms of a non-metal or metalloid to those atoms.", "The values leave out spin–orbit coupling.", "The remaining notes are on the crystal's structure and ground state.", "With spin–orbit coupling a gap in r²SCAN is usually too narrow, so it needn't be nearer the real one than the gap without."], "values": {"mean_charges_e": {"Bi": 2.18, "P": 3.86, "O": -1.51}, "mean_basin_volumes_Å3": {"Bi": 16.4, "P": 2.8, "O": 13.8}}, "structure": {"cell": {"a": 6.486, "b": 6.966, "c": 8.172, "beta": 126.43}, "sites": [["Bi", "4e", 0.1979, 0.1429, 0.2858], ["P", "4e", 0.315, 0.6623, 0.2018], ["O", "4e", 0.1418, 0.6577, 0.6233], ["O", "4e", 0.1814, 0.5067, 0.2393], ["O", "4e", 0.3542, 0.6014, 0.0376], ["O", "4e", 0.4072, 0.2042, 0.1155]], "relaxed_in": "r²SCAN", "starting_structure": "a calculated one from the Materials Project"}, "ground_state": {"method": "r²SCAN", "program": "our DFT code", "energy_above_hull_meV_per_atom": 0, "magnetic_order": "none"}, "notes_on_the_results": {"notes": ["The remaining notes are on the crystal's structure and ground state.", "Without spin–orbit coupling, a wide gap in r²SCAN of an oxide of Bi is typically within about 10% of the measured edge of absorption."]}, "run_times": {"this_property": ["Our DFT code, r²SCAN single point with Bader charges (24 atoms, 144 k-points): 18 s on 16 vCPUs (AMD EPYC)."]}}